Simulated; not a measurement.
{"formula": "Ba2ZnF6", "space_group": "I4/mmm", "property": "dielectric response", "method": {"name": "r²SCAN perturbation theory, at 0 K", "program": "dft", "known_error": "In our tests against measurements, in r²SCAN, electronic permittivities of main-group and closed-shell compounds were typically 4% too high (65 crystals), and static ones under 20 were 4% off (85, mostly measured at room temperature)."}, "notes": ["The indices and the reflectance, at normal incidence, hold well below the gap and above the vibrations, and the polarisability is by Clausius and Mossotti's relation. A single permittivity is a mean over directions, and the single index and the reflectance follow from the mean electronic permittivity. The principal indices are listed lowest first, and the birefringence is their spread.", "Tensors have x along a and y in the plane of a and b, and a Born tensor is that of the atom at its site's listed position, with a row for each direction of the field. An element's sites are numbered in the structure's order.", "The listed frequencies are harmonic, at Γ and transverse, with each degenerate set given once. Stability away from Γ wasn't calculated.", "The remaining notes are on the crystal's structure and ground state.", "The gap of a halide in r²SCAN is typically 25 to 35% too narrow, by our tests."], "structure": {"cell": {"a": 4.122, "c": 15.965}, "sites": [["Ba", "4e", 0, 0, 0.3496], ["Zn", "2a", 0, 0, 0], ["F", "4c", 0, 0.5, 0], ["F", "4d", 0, 0.5, 0.25], ["F", "4e", 0, 0, 0.1212]], "relaxed_in": "r²SCAN", "starting_structure": "a calculated one from the Materials Project"}, "values": {"static_permittivity": 15.5, "electronic_permittivity": 2.52, "ionic_permittivity": 12.9, "refractive_index": 1.59, "principal_refractive_indices": [1.579, 1.59, 1.59], "birefringence": 0.011, "reflectance_below_the_gap": 0.051, "electronic_polarisability_Å3_per_formula_unit": 10.9, "static_permittivity_tensor": [[15.9, 0, 0], [0, 15.9, 0], [0, 0, 14.6]], "electronic_permittivity_tensor": [[2.53, 0, 0], [0, 2.53, 0], [0, 0, 2.49]], "born_charges_e": [{"site": "Ba", "mean": 2.68, "tensor": [[2.71, 0, 0], [0, 2.71, 0], [0, 0, 2.61]]}, {"site": "Zn", "mean": 2.25, "tensor": [[2.25, 0, 0], [0, 2.25, 0], [0, 0, 2.23]]}, {"site": "F1", "mean": -1.25, "tensor": [[-0.98, 0, 0], [0, -1.68, 0], [0, 0, -1.1]]}, {"site": "F2", "mean": -1.34, "tensor": [[-1.31, 0, 0], [0, -1.31, 0], [0, 0, -1.39]]}, {"site": "F3", "mean": -1.21, "tensor": [[-1.19, 0, 0], [0, -1.19, 0], [0, 0, -1.24]]}], "infrared_active_frequencies_cm-1": [69, 78, 133, 168, 222, 223, 325, 396, 474], "permittivity_that_each_adds": [4.41, 3.23, 0.52, 3.38, 0.45, 0.54, 0.2, 0.16, 0.06], "other_optical_frequencies_cm-1": [78, 141, 146, 161, 235, 286, 422], "highest_polar_longitudinal_frequency_cm-1": 502}, "ground_state": {"method": "r²SCAN", "program": "dft", "energy_above_hull_meV_per_atom": 4, "magnetic_order": "none"}, "notes_on_the_results": {"notes": ["Of the 12.9 that the ions add to the mean permittivity, 4.41 comes from the vibration at 69 cm⁻¹ (kinetic energy 46% F, 27% Zn and 26% Ba), 3.38 from that at 168 cm⁻¹ (53% F and 46% Zn) and 3.23 from that at 78 cm⁻¹ (45% F, 33% Ba and 22% Zn). The polar vibrations' mean frequency, weighted by what each adds and taken over inverse squares, is 89 cm⁻¹.", "The lowest optical vibration's kinetic energy is 46% F, 27% Zn and 26% Ba, and the highest one's 72% F and 27% Zn.", "The structure's symmetry forbids piezoelectricity."]}, "run_times": {"this_property": ["r²SCAN DFPT Γ-point phonons, permittivity and Born charges with their ground state (9 atoms, 64 k-points, 64-point k-mesh for the density and further k-points of its own for the field's response): 30 s on 4 vCPUs (AMD EPYC)."]}}